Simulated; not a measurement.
{"formula": "Au4BiSb", "space_group": "Amm2", "property": "orbital make-up of the electronic states", "method": {"name": "r²SCAN, with Löwdin's projections of the states", "program": "our DFT code", "known_error": "In our tests on 61 crystals, our DFT code and VASP agreed within 0.05 eV on a centre and 1 point on a share nine times in ten, but another choice of orbitals often changes a share by 10 to 60% of itself, and typically moves a centre by 0.1 eV, or by 0.3 for an early metal's d and 0.7 for a metal's p."}, "notes": ["Our DFT code projects the states on free atoms' orbitals, made orthogonal by Löwdin's method, and our own script averages over energy, so counts and shares are approximate.", "A shell's centre is the mean energy of the middle 80% of its filled states, over all its element's atoms, and its marks are the means around their 10% and 90% points. Its count includes its share of the bonds, so a formally empty shell has one too.", "Energies are from the Fermi level, and states are counted down to −12 eV, or −17 for Bi 6s, Bi 6p, Sb 5s and Sb 5p. A shell may have gaps between its marks, so its centre is a mean and needn't be a level. Weight in a distant band can pull a mark far out, and the centre too.", "Densities of states are of both spins, and are converged to about 5%, except beside narrow peaks and in dips. Those at the Fermi level are averaged over about 0.1 eV, so beside a steep edge they take in its tail.", "The rest of the states lies in shells that aren't named, such as most elements' outer s, or in no orbital, as between the atoms. Most metals' empty p shells aren't projected on, so their neighbours' counts and shares take in part of that weight.", "These states are calculated without spin–orbit coupling, which would split Au 5d, Bi 6p and Sb 5p."], "values": {"filled_shells": {"Au 5d": {"electrons_per_atom": 9.7, "centre_eV": -4.38, "lower_mark_eV": -5.9, "upper_mark_eV": -2.8}, "Bi 6s": {"electrons_per_atom": 1.9, "centre_eV": -10.99, "lower_mark_eV": -12.0, "upper_mark_eV": -3.7}, "Bi 6p": {"electrons_per_atom": 3.3, "centre_eV": -3.41, "lower_mark_eV": -6.3, "upper_mark_eV": -0.5}, "Sb 5s": {"electrons_per_atom": 1.8, "centre_eV": -9.44, "lower_mark_eV": -11.1, "upper_mark_eV": -2.1}, "Sb 5p": {"electrons_per_atom": 3.5, "centre_eV": -3.99, "lower_mark_eV": -6.7, "upper_mark_eV": -0.6}}, "states_at_the_fermi_level_per_eV_per_atom": 0.36, "mean_states_per_eV_per_atom_in_ranges_from_the_fermi_level": {"−1.5 to 0 eV": 0.43, "−0.3 to 0 eV": 0.36, "0 to 0.3 eV": 0.35, "0 to 1.5 eV": 0.32}, "shares_at_the_fermi_level_percent": {"Sb 5p": 27, "Bi 6p": 25, "Au 5d": 20, "Sb 5s": 2, "Bi 6s": 1, "the rest": 25}, "states_at_the_fermi_level_per_eV_per_atom_of_its_element": {"Au 5d": 0.11, "Bi 6s": 0.022, "Bi 6p": 0.53, "Sb 5s": 0.044, "Sb 5p": 0.59}}, "structure": {"cell": {"a": 6.862, "b": 7.24, "c": 5.572}, "sites": [["Au", "8f", 0.2672, 0.1958, 0], ["Bi", "2a", 0, 0, 0.3305], ["Sb", "2b", 0.5, 0, 0.662]], "relaxed_in": "r²SCAN", "starting_structure": "a calculated one from the Alexandria database"}, "ground_state": {"method": "r²SCAN", "program": "our DFT code", "energy_above_hull_meV_per_atom": 92, "magnetic_order": "none"}, "notes_on_the_results": {"notes": ["Within 1.5 eV of the Fermi level the density of states, per eV and atom and averaged over about 0.1 eV, is highest (0.48) at −1.20 eV. Within 1.5 eV of the Fermi level it is lowest (0.27) at +1.35 eV."]}, "run_times": {"this_property": ["Our DFT code, r²SCAN single point with density of states (6 atoms, 320 k-points, 2,250-point k-mesh for the density of states): 84 s on 16 vCPUs (Intel Xeon)."]}}